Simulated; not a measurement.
{"formula": "Pd8CuAg2", "space_group": "C2/m", "property": "relaxed structure and formation energy", "method": {"name": "r²SCAN", "program": "dft", "known_error": "On alloys and other crystals with few anions or none in our tests, it missed measured formation enthalpies by 0.05 eV per atom and volumes by 1.5% on average. Its competing phases and elements may have used any of our builds. Put on one zero, their energies agreed within 0.13 meV per atom in nine of ten, but about one magnetic run in fifty ended in another state."}, "notes": ["A learned potential took the relaxation's first steps, and DFT finished it. No distortion of lower symmetry was looked for, except any that an order of spins or orbitals brings, so the crystal may be unstable against one.", "The hull is built from a list of measured and predicted phases of these elements, in the same method. Most of those were relaxed by a learned potential and then loosely by DFT, which in a few left the potential's cell as it was.", "In our tests the cohesive energies of 22 transition metals missed by 0.4 eV per atom on average, and a compound carries its elements' errors in proportion.", "The states at the Fermi level are averaged over about 0.1 eV.", "A label such as Pd1 counts that element's sites, in the structure's order.", "The formation energy is relative to fcc Pd (ferromagnetic in r²SCAN, unlike the real metal; the moments lower that metal by about 10 meV per Pd atom), fcc Cu and fcc Ag.", "Our list of phases has no other structure of this formula, so none was compared."], "caution": "Some of these results are doubtful; see the notes after them.", "structure": {"cell": {"a": 14.177, "b": 3.877, "c": 6.257, "beta": 105.73}, "sites": [["Pd", "4i", 0.0871, 0, 0.4437], ["Pd", "4i", 0.1789, 0, 0.9093], ["Pd", "4i", 0.3691, 0, 0.8275], ["Pd", "4i", 0.4552, 0, 0.2698], ["Cu", "2a", 0, 0, 0], ["Ag", "4i", 0.2732, 0, 0.363]], "relaxed_in": "r²SCAN", "before_relaxation": {"source": "a calculated one from the Alexandria database", "space_group": "C2/m", "cell": {"a": 14.371, "b": 3.917, "c": 6.325, "beta": 105.52}, "sites": [["Pd", "4i", 0.087, 0, 0.4433], ["Pd", "4i", 0.1787, 0, 0.9095], ["Pd", "4i", 0.3689, 0, 0.8275], ["Pd", "4i", 0.4553, 0, 0.2702], ["Cu", "2a", 0, 0, 0], ["Ag", "4i", 0.2733, 0, 0.3629]]}}, "values": {"formation_energy_eV_per_atom": -0.034, "energy_above_hull_meV_per_atom": 16, "cohesive_energy_eV_per_atom": 3.89, "band_gap_eV": 0.0, "states_at_fermi_level_per_eV_per_atom": 0.96, "unenhanced_sommerfeld_coefficient_mJ_per_K2_per_mol_of_atoms": 2.27, "density_g_per_cm3": 11.34, "volume_Å3_per_atom": 15.05, "magnetic_order": "ferromagnetic", "kind_of_order_is_decided_in_this_method": false, "net_moment_μB_per_formula_unit": 1.32, "dimensions_of_bonding": 3, "is_polar": false, "nearest_neighbours_Å": {"Pd–Cu": 2.7, "Pd–Pd": 2.7, "Ag–Ag": 2.78}, "neighbours": {"Pd1": "8 Pd at 2.71 to 2.85 Å, 1 Cu at 2.72 Å and 3 Ag (2 at 2.80 and 1 at 2.82 Å) [cuboctahedron]", "Pd2": "8 Pd at 2.73 to 2.88 Å, 1 Cu at 2.74 Å and 3 Ag (2 at 2.78 and 1 at 2.79 Å) [cuboctahedron]", "Pd3": "2 Cu at 2.70 Å, 7 Pd at 2.70 to 2.88 Å and 3 Ag (2 at 2.82 and 1 at 2.86 Å) [cuboctahedron]", "Pd4": "9 Pd at 2.70 to 2.82 Å, 2 Cu at 2.76 Å and 1 Ag at 2.79 Å [cuboctahedron]", "Cu": "12 Pd at 2.70 to 2.76 Å [cuboctahedron]", "Ag": "2 Ag at 2.78 Å and 10 Pd at 2.78 to 2.86 Å [cuboctahedron]"}, "shortest_distances_of_other_pairs_Å": {"Cu–Cu": 3.88, "Cu–Ag": 3.92}, "lowest_mixture_of_other_formulas": [{"formula": "Pd", "share_of_atoms": 0.455}, {"formula": "PdAg", "space_group": "R-3m", "share_of_atoms": 0.364, "formation_energy_eV_per_atom": -0.076, "structure_is_from": "the Materials Project"}, {"formula": "PdCu", "space_group": "Pm-3m", "share_of_atoms": 0.182, "formation_energy_eV_per_atom": -0.124, "structure_is_from": "the Materials Project"}], "energy_above_that_mixture_meV_per_atom": 16}, "notes_on_the_results": {"notes": ["The magnetic order is undecided, since the lowest states are too close to rank with confidence. DFT often gives a metal weak moments that the real one lacks, so this one's may not be real."]}, "run_times": {"relaxation_and_ground_state": ["The learned potential PET-MAD, first guess at the structure, which DFT may not use (11 atoms): 15 s on 4 vCPUs (AMD EPYC).", "r²SCAN single point, 2 runs (11 atoms): 14 s (200 k-points, light settings) and 23 s (72 k-points, spin-polarised) on 4 vCPUs (AMD EPYC).", "r²SCAN single point, 33 runs (spin-polarised): from 7 s (11 atoms, 240 k-points, light settings) to 1.8 min (22 atoms, 144 k-points, light settings) on 16 vCPUs (AMD EPYC), summing to 22 min.", "r²SCAN relaxation (11 atoms, 240 k-points, spin-polarised, 5 steps): 27 s on 16 vCPUs (AMD EPYC).", "r²SCAN single point with band energies (11 atoms, 588 k-points, bands at 372 k-points, spin-polarised): 35 s on 16 vCPUs (AMD EPYC).", "Together these used 6.1 vCPU-hours."]}}